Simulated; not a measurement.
{"formula": "Na3CeU2N6", "space_group": "C2/m", "property": "relaxed structure and formation energy", "method": {"name": "r²SCAN", "program": "dft", "known_error": "On compounds of Pa to Cm in our tests, with or without rVV10, it missed over 50 measured formation enthalpies by 0.07 to 0.08 eV per atom and 147 volumes by 2.2% on average. Its competing phases and elements may have used any of our builds. Put on one zero, their energies agreed within 0.13 meV per atom in nine of ten, but about one magnetic run in fifty ended in another state."}, "notes": ["A learned potential took the relaxation's first steps, and DFT finished it. No distortion of lower symmetry was looked for, except any that an order of spins or orbitals brings, so the crystal may be unstable against one.", "The values with spin–orbit coupling rest on a further run, with no atom moved and the spins started along c. All the others leave it out. With Pa to Cm we haven't tested the coupling's effect on the formation energy against measurement, and it can differ much between functionals and between programs.", "The hull is built from a list of measured and predicted phases of these elements, in the same method. Most of those were relaxed by a learned potential and then loosely by DFT, which in a few left the potential's cell as it was.", "In our tests the cohesive energies of Th to Cm missed by up to 1 eV per atom.", "A label such as Na1 counts that element's sites, in the structure's order.", "The formation energy is relative to bcc Na, fcc Ce, α-U and N₂ molecules.", "Our list of phases has no other structure of this formula, so none was compared.", "A partly filled 5f shell has several states in r²SCAN, and a calculation can end in one that is up to 0.1 eV per atom above the lowest, with another gap and another ranking of the magnetic orders. In our tests against measurement, r²SCAN bound U₂N₃ too strongly, by 0.12 to 0.15 eV per atom, though it had UN's formation energy right.", "The moments on uranium are the spins alone, without the orbital moment, which opposes the spin and is usually as large or larger. The real moments on uranium, and their order, may be quite different, or they may vanish.", "Uranium has no stable isotope, so this crystal is radioactive.", "Its band edges weren't searched for again with spin–orbit coupling, so its gap with that may be too wide. Its two gaps alone don't show whether spin–orbit coupling has inverted the bands.", "With spin–orbit coupling a gap in r²SCAN is usually too narrow, unless the bands are inverted, so it needn't be nearer the real one than the gap without.", "r²SCAN can choose the wrong magnetic order, or give one to a crystal that really has none."], "structure": {"cell": {"a": 15.113, "b": 3.541, "c": 6.938, "beta": 101.89}, "sites": [["Na", "2a", 0, 0, 0], ["Na", "4i", 0.3311, 0, 0.6643], ["Ce", "2c", 0, 0, 0.5], ["U", "4i", 0.3328, 0, 0.1673], ["N", "4i", 0.1591, 0, 0.6307], ["N", "4i", 0.1842, 0, 0.048], ["N", "4i", 0.4763, 0, 0.2672]], "relaxed_in": "r²SCAN", "before_relaxation": {"source": "a calculated one from the Alexandria database", "space_group": "C2/m", "cell": {"a": 15.231, "b": 3.55, "c": 6.99, "beta": 102.32}, "sites": [["Na", "2a", 0, 0, 0], ["Na", "4i", 0.3308, 0, 0.664], ["Ce", "2c", 0, 0, 0.5], ["U", "4i", 0.3326, 0, 0.1672], ["N", "4i", 0.1588, 0, 0.6325], ["N", "4i", 0.185, 0, 0.0467], ["N", "4i", 0.475, 0, 0.2664]]}}, "values": {"formation_energy_eV_per_atom": -1.226, "energy_above_hull_meV_per_atom": 4, "cohesive_energy_eV_per_atom": 5.13, "band_gap_eV": 0.42, "gap_is_direct": false, "least_direct_gap_eV": 0.45, "density_g_per_cm3": 7.03, "volume_Å3_per_atom": 15.14, "magnetic_order": "antiferromagnetic", "kind_of_order_is_decided_in_this_method": true, "net_moment_μB_per_formula_unit": 0.0, "formation_energy_with_spin_orbit_eV_per_atom": -1.259, "band_gap_with_spin_orbit_eV": 0.28, "dimensions_of_bonding": 3, "is_polar": false, "nearest_neighbours_Å": {"U–N": 2.14, "Ce–N": 2.37, "Na–N": 2.56}, "neighbours": {"Na1": "6 N (4 at 2.64 and 2 at 2.73 Å) [NaN₆ octahedron, angles 79 to 101°]", "Na2": "6 N at 2.56 to 2.85 Å [NaN₆ octahedron, uneven bonds, angles 80 to 99°]", "Ce": "6 N (4 at 2.37 and 2 at 2.39 Å), 6 Na (2 at 3.47 and 4 at 3.49 Å), 4 U at 3.53 Å and 2 Ce at 3.54 Å [CeN₆ octahedron, angles 75 to 105°]", "U": "6 N at 2.14 to 2.30 Å, 6 Na at 3.44 to 3.48 Å, 4 U (2 at 3.52 and 2 at 3.54 Å) and 2 Ce at 3.53 Å [UN₆ octahedron, angles 77 to 104°]", "N1": "2 U at 2.25 Å, 1 Ce at 2.39 Å and 3 Na (1 at 2.56 and 2 at 2.73 Å)", "N2": "3 U (1 at 2.23 and 2 at 2.30 Å) and 3 Na (2 at 2.71 and 1 at 2.73 Å)", "N3": "1 U at 2.14 Å, 2 Ce at 2.37 Å and 3 Na (2 at 2.64 and 1 at 2.85 Å)"}, "shortest_distances_of_other_pairs_Å": {"Na–Na": 3.47}, "lowest_mixture_of_other_formulas": [{"formula": "Na4CeU3N8", "space_group": "R-3m", "share_of_atoms": 0.667, "formation_energy_eV_per_atom": -1.243, "structure_is_from": "Alexandria"}, {"formula": "Na2CeUN4", "space_group": "P2/m", "share_of_atoms": 0.333, "formation_energy_eV_per_atom": -1.207, "structure_is_from": "Alexandria"}], "energy_above_that_mixture_meV_per_atom": 4}, "notes_on_the_results": {"notes": ["Through its 6 N, Na1 shares edges with 6 Na, 2 Ce and 4 U, and corners with 4 Ce and 2 U. Through its 6 N, Na2 shares edges with 6 Na, 2 Ce and 4 U, and corners with 1 Ce and 5 U. Through its 6 N, Ce shares edges with 6 Na, 2 Ce and 4 U, and corners with 6 Na. Through its 6 N, U shares edges with 6 Na, 2 Ce and 4 U, and corners with 6 Na.", "The relaxed crystal is itself among the listed phases, one from Alexandria.", "In its magnetic order, a distortion shifts atoms by up to 0.05 Å, which is averaged out in the structure that is given. Before that averaging, half of U has 6 N at 2.17 to 2.33 Å and half has 6 N at 2.10 to 2.30 Å.", "Its gap is called direct or indirect in the zone of the magnetic cell, which is 4 times as large as the crystal's primitive cell and folds its bands. r²SCAN puts the filled 5f levels of uranium too high and the empty ones too low, so the real gap may be much wider than r²SCAN's."]}, "run_times": {"relaxation_and_ground_state": ["The learned potential PET-OMat, first guess at the structure, which DFT may not use (12 atoms): 7 s on 4 vCPUs (Intel Xeon).", "r²SCAN single point, 3 runs (12 atoms): from 11 s to 33 s (both of those: 60 k-points, spin-polarised) on 4 vCPUs, summing to 61 s.", "r²SCAN single point, 21 runs (spin-polarised): from 8 s (12 atoms, 288 k-points, light settings) to 99 s (48 atoms, 160 k-points) on 16 vCPUs, summing to 11 min.", "r²SCAN relaxation, 3 runs (spin-polarised): from 93 s (12 atoms, 240 k-points, 9 steps) to 62 min (48 atoms, 60 k-points, 12 steps) on 16 vCPUs, summing to 66 min.", "r²SCAN single point with band energies, 3 runs (48 atoms, spin-polarised): from 32 s (3×3×3 k-mesh, bands at 14 k-points) to 3.3 min (160 k-points, bands at 14 k-points) on 16 vCPUs, summing to 7.0 min.", "r²SCAN+SOC single point with band energies (48 atoms, 3×3×3 k-mesh, bands at 14 k-points): 5.0 min on 16 vCPUs (Intel Xeon).", "Together these used 24 vCPU-hours."]}}